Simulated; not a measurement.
{"formula": "SrAg2GaGe", "space_group": "Imm2", "property": "orbital make-up of the electronic states", "method": {"name": "r²SCAN, with Löwdin's projections of the states", "program": "our DFT code", "known_error": "In our tests on 61 crystals, our DFT code and VASP agreed within 0.05 eV on a centre and 1 point on a share nine times in ten, but another choice of orbitals often changes a share by 10 to 60% of itself, and typically moves a centre by 0.1 eV, or by 0.3 for an early metal's d and 0.7 for a metal's p."}, "notes": ["Our DFT code projects the states on free atoms' orbitals, made orthogonal by Löwdin's method, and our own script averages over energy, so counts and shares are approximate.", "A shell's centre is the mean energy of the middle 80% of its filled states, over all its element's atoms, and its marks are the means around their 10% and 90% points. Its count includes its share of the bonds, so a formally empty shell has one too.", "Energies are from the Fermi level, and states are counted down to −12 eV, or −17 for Ga 4s, Ga 4p, Ge 4s and Ge 4p. A shell may have gaps between its marks, so its centre is a mean and needn't be a level. Weight in a distant band can pull a mark far out, and the centre too.", "Densities of states are of both spins, and are converged to about 5%, except beside narrow peaks and in dips. Those at the Fermi level are averaged over about 0.1 eV, so beside a steep edge they take in its tail.", "The rest of the states lies in shells that aren't named, such as most elements' outer s, or in no orbital, as between the atoms. Most metals' empty p shells aren't projected on, so their neighbours' counts and shares take in part of that weight.", "The empty d shell of Sr is projected on for the shares, and not for the counts.", "The d shell of Sr is wide enough to take in part of the neighbours' states, so its weight at the Fermi level can be too high."], "structure": {"cell": {"a": 4.254, "b": 4.525, "c": 11.326}, "sites": [["Sr", "2a", 0, 0, 0], ["Ag", "2a", 0, 0, 0.3864], ["Ag", "2b", 0, 0.5, 0.7305], ["Ga", "2b", 0, 0.5, 0.2527], ["Ge", "2a", 0, 0, 0.6158]], "relaxed_in": "r²SCAN", "starting_structure": "a calculated one from the Alexandria database"}, "values": {"filled_shells": {"Ag 4d": {"electrons_per_atom": 9.8, "centre_eV": -5.15, "lower_mark_eV": -5.9, "upper_mark_eV": -4.0}, "Ga 4s": {"electrons_per_atom": 1.4, "centre_eV": -6.14, "lower_mark_eV": -9.8, "upper_mark_eV": -1.7}, "Ga 4p": {"electrons_per_atom": 2.5, "centre_eV": -2.93, "lower_mark_eV": -7.5, "upper_mark_eV": -0.7}, "Ge 4s": {"electrons_per_atom": 1.5, "centre_eV": -8.65, "lower_mark_eV": -10.2, "upper_mark_eV": -3.1}, "Ge 4p": {"electrons_per_atom": 3.4, "centre_eV": -2.78, "lower_mark_eV": -6.2, "upper_mark_eV": -0.6}}, "states_at_the_fermi_level_per_eV_per_atom": 0.37, "mean_states_per_eV_per_atom_in_ranges_from_the_fermi_level": {"−1.5 to 0 eV": 0.37, "−0.3 to 0 eV": 0.33, "0 to 0.3 eV": 0.34, "0 to 1.5 eV": 0.29}, "shares_at_the_fermi_level_percent": {"Sr 4d": 28, "Ge 4p": 21, "Ga 4p": 16, "Ag 4d": 5, "Ga 4s": 3, "Ge 4s": 2, "the rest": 25}, "states_at_the_fermi_level_per_eV_per_atom_of_its_element": {"Sr 4d": 0.53, "Ag 4d": 0.047, "Ga 4s": 0.064, "Ga 4p": 0.29, "Ge 4s": 0.036, "Ge 4p": 0.39}}, "ground_state": {"method": "r²SCAN", "program": "our DFT code", "energy_above_hull_meV_per_atom": 49, "magnetic_order": "none"}, "notes_on_the_results": {"notes": ["Within 1.5 eV of the Fermi level the density of states, per eV and atom and averaged over about 0.1 eV, is highest (0.46) at the lower end of that range. Within 1.5 eV of the Fermi level it is lowest (0.23) at +1.25 eV."]}, "run_times": {"this_property": ["Our DFT code, r²SCAN single point with density of states, 2 runs (5 atoms, 9×9×9 k-mesh, 17×17×17 k-mesh for the density of states): 26 to 30 s each on 16 vCPUs (AMD EPYC).", "Of these, the runs added for the analysis of the shells (methods run: r²SCAN) used 8.0 vCPU-minutes.", "Of these, the runs added for the analysis of the Fermi level (methods run: r²SCAN) used 6.9 vCPU-minutes.", "A calculation may also rest on runs that weren't added for it."]}}